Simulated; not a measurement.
{"formula": "Ca4Pd2Au5", "space_group": "P2/m", "property": "relaxed structure and formation energy", "method": {"name": "r²SCAN", "program": "dft", "known_error": "On alloys and other crystals with few anions or none in our tests, it missed measured formation enthalpies by 0.05 eV per atom and volumes by 1.5% on average. Its competing phases and elements may have used any of our builds. Put on one zero, their energies agreed within 0.13 meV per atom in nine of ten, but about one magnetic run in fifty ended in another state."}, "notes": ["A learned potential took the relaxation's first steps, and DFT finished it. No distortion of lower symmetry was looked for, except any that an order of spins or orbitals brings, so the crystal may be unstable against one.", "The values with spin–orbit coupling rest on a further run, with no atom moved. All the others leave it out.", "The hull is built from a list of measured and predicted phases of these elements, in the same method. Most of those were relaxed by a learned potential and then loosely by DFT, which in a few left the potential's cell as it was.", "In our tests the cohesive energies of 22 transition metals missed by 0.4 eV per atom on average, and a compound carries its elements' errors in proportion.", "The states at the Fermi level are averaged over about 0.1 eV.", "A label such as Ca1 counts that element's sites, in the structure's order.", "The formation energy is relative to fcc Ca, fcc Pd (ferromagnetic in r²SCAN, unlike the real metal; the moments lower that metal by about 10 meV per Pd atom) and fcc Au.", "Our list of phases has no other structure of this formula, so none was compared."], "values": {"formation_energy_eV_per_atom": -0.744, "energy_above_hull_meV_per_atom": 38, "cohesive_energy_eV_per_atom": 3.8, "band_gap_eV": 0.0, "states_at_fermi_level_per_eV_per_atom": 0.29, "unenhanced_sommerfeld_coefficient_mJ_per_K2_per_mol_of_atoms": 0.68, "density_g_per_cm3": 9.26, "volume_Å3_per_atom": 22.15, "magnetic_order": "none", "formation_energy_with_spin_orbit_eV_per_atom": -0.739, "band_gap_with_spin_orbit_eV": 0.0, "states_at_fermi_level_with_spin_orbit_per_eV_per_atom": 0.29, "dimensions_of_bonding": 3, "is_polar": false, "nearest_neighbours_Å": {"Pd–Pd": 2.62, "Pd–Au": 2.67, "Au–Au": 2.8, "Ca–Pd": 2.88, "Ca–Au": 3.02}, "neighbours": {"Ca1": "6 Au (2 at 3.05, 2 at 3.11 and 2 at 3.24 Å) and 4 Pd (2 at 3.06 and 2 at 3.09 Å)", "Ca2": "2 Pd at 2.88 Å and 8 Au at 3.02 to 3.35 Å", "Pd": "1 Pd at 2.62 Å, 2 Au at 2.67 and 2.72 Å and 6 Ca (2 at 2.88, 2 at 3.06 and 2 at 3.09 Å)", "Au1": "4 Au (2 at 2.80 and 2 at 2.83 Å) and 4 Ca at 3.02 Å", "Au2": "1 Pd at 2.72 Å, 3 Au (1 at 2.83, 1 at 2.91 and 1 at 3.13 Å) and 6 Ca (2 at 3.05, 2 at 3.24 and 2 at 3.26 Å)", "Au3": "1 Pd at 2.67 Å, 3 Au (1 at 2.80, 1 at 3.12 and 1 at 3.13 Å) and 6 Ca (2 at 3.05, 2 at 3.11 and 2 at 3.35 Å)"}, "shortest_distances_of_other_pairs_Å": {"Ca–Ca": 3.9}, "lowest_mixture_of_other_formulas": [{"formula": "Ca3Au5", "space_group": "P-62m", "share_of_atoms": 0.533, "formation_energy_eV_per_atom": -0.8, "structure_is_from": "Alexandria"}, {"formula": "Ca2Pd3Au", "space_group": "R-3m", "share_of_atoms": 0.364, "formation_energy_eV_per_atom": -0.747, "structure_is_from": "Alexandria"}, {"formula": "Ca7Au10", "space_group": "Cmce", "share_of_atoms": 0.103, "formation_energy_eV_per_atom": -0.817, "structure_is_by_analogy": true}], "energy_above_that_mixture_meV_per_atom": 38}, "structure": {"cell": {"a": 7.245, "b": 3.972, "c": 8.49, "beta": 94.29}, "sites": [["Ca", "2m", 0.2581, 0, 0.5869], ["Ca", "2m", 0.2868, 0, 0.1297], ["Pd", "2n", 0.4172, 0.5, 0.3577], ["Au", "1b", 0, 0.5, 0], ["Au", "2n", 0.0406, 0.5, 0.3345], ["Au", "2n", 0.3412, 0.5, 0.8653]], "relaxed_in": "r²SCAN", "before_relaxation": {"source": "a calculated one from the Alexandria database", "space_group": "P2/m", "cell": {"a": 7.36, "b": 3.916, "c": 8.7, "beta": 93.51}, "sites": [["Ca", "2m", 0.2565, 0, 0.5833], ["Ca", "2m", 0.2927, 0, 0.1299], ["Pd", "2n", 0.4202, 0.5, 0.3588], ["Au", "1b", 0, 0.5, 0], ["Au", "2n", 0.0451, 0.5, 0.3331], ["Au", "2n", 0.335, 0.5, 0.8614]]}}, "notes_on_the_results": {"notes": ["No lower state came from starting with parallel spins."]}, "run_times": {"relaxation_and_ground_state": ["The learned potential PET-MAD, first guess at the structure, which DFT may not use (11 atoms): 22 s on 4 vCPUs (AMD EPYC).", "r²SCAN single point, 2 runs (11 atoms): 13 s (40 k-points, spin-polarised) and 20 s (140 k-points, light settings) on 4 vCPUs (AMD EPYC).", "r²SCAN single point, 3 runs (11 atoms): from 12 s to 13 s (both of those: 140 k-points, spin-polarised, light settings) on 16 vCPUs (AMD EPYC), summing to 37 s.", "r²SCAN relaxation (11 atoms, 150 k-points, 5 steps): 15 s on 16 vCPUs (AMD EPYC).", "r²SCAN single point with band energies (11 atoms, 192 k-points, bands at 266 k-points): 16 s on 16 vCPUs (AMD EPYC).", "r²SCAN single point with density of states (11 atoms, 80 k-points, 640-point k-mesh for the density of states): 12 s on 16 vCPUs (AMD EPYC).", "r²SCAN+SOC single point with density of states (11 atoms, 80 k-points, 640-point k-mesh for the density of states): 61 s on 16 vCPUs (AMD EPYC).", "Together these used 41 vCPU-minutes."]}}